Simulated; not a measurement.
{"formula": "Mg2GeSiN4", "space_group": "Pmn2_1", "property": "point defect", "of": {"defect": "Al on Si's site"}, "method": {"name": "HSE06 supercell at one k-point, with the atoms held where r²SCAN left them after a search in PBEsol, and corrected for its size", "program": "VASP 6.6.1, with our DFT code for the band gap and the permittivities, and pydefect 0.10.1 for the correction", "known_error": "Only two deep acceptors' levels were checked, which were 0.06 and 0.13 eV deeper than measured; it binds localised holes less deeply than our study in r²SCAN, by up to 2 eV in the widest gaps."}, "notes": ["Charges from +1 to −1 were calculated, in a supercell of 64 atoms whose images lie 9.8 Å apart. There, at one mean-value k-point, away from Γ, VASP relaxed nine defect structures with PBEsol, and then, with r²SCAN, the best at each charge that the defect held. A relaxation stops, often at its first step in the second functional, once it is predicted to gain under 4 meV more in the first or 8 meV in the second, and that gain is counted. One that runs out of steps may have up to 50 meV left. The size correction (after Kumagai and Oba) uses a static permittivity of 7.2 to 9.1 by axis.", "Only the nearest neighbours are listed, so longer bonds may be left out.", "The remaining notes are on the crystal's structure and ground state.", "The gap in r²SCAN is typically 20 to 30% too narrow, by our tests."], "caution": "Some of these results are doubtful; see the notes after them.", "structure": {"cell": {"a": 6.137, "b": 5.701, "c": 5.083}, "sites": [["Mg", "4b", 0.2497, 0.1688, 0], ["Ge", "2a", 0, 0.3494, 0.4904], ["Si", "2a", 0, 0.657, 0.99], ["N", "2a", 0, 0.377, 0.1261], ["N", "2a", 0, 0.6393, 0.6487], ["N", "4b", 0.2395, 0.8121, 0.0858]], "relaxed_in": "r²SCAN", "starting_structure": "a calculated one from the Alexandria database"}, "values": {"host_band_gap_eV": 3.97, "stable_charges": [0, -1], "further_charges_may_be_stable": true, "transition_levels": [{"charges": "0/-1", "above_valence_band_eV": 0.75, "below_conduction_band_eV": 3.22}]}, "ground_state": {"method": "r²SCAN", "program": "our DFT code", "energy_above_hull_meV_per_atom": 55, "magnetic_order": "none"}, "notes_on_the_results": {"notes": ["VASP then ran HSE06 on two of the defect's structures and on the perfect cell, with the atoms held. Those are the states that were stable in r²SCAN or might become so, and the hybrid hasn't tested any other charge. The valence-band top is the perfect cell's highest level, moved by r²SCAN's step from its k-point to the true top, and the gap of 4.0 eV is HSE06's by our DFT code.", "As the Fermi level rises through the gap, the defect's charge goes from 0 to −1. (0/−1) lies 0.75 eV above the valence-band top and 3.22 eV below the conduction-band bottom. No positive state was found to be stable in the gap (but no starting structure put a second hole into the first one's distortion).", "Counting from the valence-band top, the study from r²SCAN's energies, in the same gap, has (0/−1) at 1.02 eV. That study's energy at a charge of 0 isn't plain r²SCAN's, whose self-interaction tends to spread a carrier. The trapped hole's energy is taken from its orbital, as calculated in the same structure without that carrier.", "At a charge of −1, it has 4 N at 1.84 to 1.89 Å, where Si had 4 N at 1.74 to 1.78 Å. At a charge of 0, with one unpaired electron and 53% of the atoms' spin on one N, it has 4 N at 1.83 to 1.91 Å, where Si had 4 N at 1.74 to 1.78 Å.", "With self-interaction taken out, the study in r²SCAN traps a hole 1.02 eV from the valence-band top, at a charge of 0. Methods can differ by half an eV or more on such a carrier, even on one structure.", "HSE06 often makes so wide a gap too narrow, by a few tenths of an eV or, in the widest, by over 2 eV, so levels may lie further from one edge or both than is given, and one just inside the true gap may be missed."]}, "run_times": {"this_property": ["Our DFT code, r²SCAN single point (16 atoms, 54 k-points): 10 s on 4 vCPUs (Intel Xeon 6975P-C).", "Our DFT code, HSE06 single point (16 atoms, 36 k-points): 36 s on 16 vCPUs (Intel Xeon).", "Our DFT code, r²SCAN single point with band energies (16 atoms, 108 k-points, bands at 4 k-points): 10 s on 4 vCPUs (AMD EPYC 9R45).", "Our DFT code, r²SCAN DFPT Γ-point phonons, permittivity and Born charges with their ground state (16 atoms, 54 k-points, further k-points of its own for the field's response): 78 s on 4 vCPUs (AMD EPYC 9R45).", "pydefect, finite-size charge corrections, 14 runs: 2 to 4 s each on 4 vCPUs, summing to 36 s.", "Its runs, timed or not, include those on the perfect crystal, and the semilocal search for the defect's structures."]}}